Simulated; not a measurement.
{"formula": "K3Na3VBr8", "space_group": "R-3m", "property": "effective masses", "method": {"name": "r²SCAN+U+rVV10 without spin–orbit coupling or phonons, as the bare bands' conductivity masses, averaged over each edge's carriers at 300 K", "program": "The DFT code and BoltzTraP2 26.3.1"}, "notes": ["A carrier's mass is the harmonic mean over directions.", "The distance to the next band is the least at one k-point, among the states within 0.1 eV of the edge.", "A density-of-states mass is that of one band with both spins which would hold as many carriers.", "The moments are held in their order, which a real crystal may have lost at 300 K. Another order, even of nearly the same energy, can halve or double a heavy mass.", "These masses can depend strongly on the U, and with the same U two codes differed by a quarter in one of our tests. Real carriers in such a crystal may hop as small polarons, which are left out.", "Coordinates of k are in the reciprocal axes of the conventional cell.", "The remaining notes are on the crystal's structure and ground state.", "In our tests on five chlorides and bromides, the gap in r²SCAN with a U was up to 1.5 eV too narrow.", "r²SCAN+U+rVV10 can choose the wrong magnetic order, or give one to a crystal that really has none."], "caution": "Some of these results are doubtful; see the notes after them.", "values": {"electron_mass_mₑ": 1.7, "electron_masses_by_direction_mₑ": {"in the ab plane": 1.7, "along c": 1.9}, "electron_density_of_states_mass_mₑ": 2.0, "effective_density_of_conduction_states_at_300_K_per_cm3": 7.1e+19, "conduction_bottom_at": "zone-boundary point k = (0, 0.5, 1)", "distance_to_the_next_conduction_band_of_its_spin_eV": 0.21, "distance_to_the_conduction_bottom_of_the_other_spin_eV": 0.34, "hole_mass_mₑ": 27, "hole_masses_by_direction_mₑ": {"in the ab plane": 27, "along c": 27}, "hole_density_of_states_mass_mₑ": 15, "effective_density_of_valence_states_at_300_K_per_cm3": 1.5e+21, "valence_top_at": "zone-boundary point k = (0, 0.5, 1)", "distance_to_the_next_valence_band_of_its_spin_eV": 0.0, "distance_to_the_valence_top_of_the_other_spin_eV": 1.62}, "structure": {"cell": {"a": 8.487, "c": 22.265}, "sites": [["K", "9d", 0.5, 0, 0.5], ["Na", "9e", 0.5, 0, 0], ["V", "3a", 0, 0, 0], ["Br", "6c", 0, 0, 0.2595], ["Br", "18h", 0.1524, 0.8476, 0.0679]], "relaxed_in": "r²SCAN+U+rVV10 (U = 1 eV on V)", "starting_structure": "a calculated one from the Alexandria database"}, "ground_state": {"method": "r²SCAN+U+rVV10", "program": "dft", "energy_above_hull_meV_per_atom": 27, "magnetic_order": "ferromagnetic", "kind_of_order_is_decided_in_this_method": false}, "notes_on_the_results": {"notes": ["HSE06 puts the conduction bottom at Γ, so the electrons' masses may differ from these.", "The remaining notes are on the crystal's structure and ground state.", "The magnetic order is undecided, since the lowest states are too close to rank with confidence. The spins lie 8.5 Å or more apart and hardly couple, so they would be paramagnetic at all but the lowest temperatures.", "The gap depends on the order: in r²SCAN+U+rVV10 and on the same k-points, another state, with opposed spins and no net moment, has a gap that is 0.08 eV wider."], "on_the_method": {"known_error": "We have no test on magnets or on bands as narrow as its holes', whose masses depend strongly on the functional and the U, and whose real carriers often hop as small polarons."}}, "run_times": {"this_property": ["r²SCAN+U+rVV10 single point with band energies, 5 runs (15 atoms, 108 k-points, spin-polarised): from 14 s (bands at 81 k-points) to 73 s (bands at 320 k-points) on 16 vCPUs, summing to 3.1 min.", "BoltzTraP2, band interpolation and Boltzmann transport (15 atoms, 7 bands, 197 irreducible k-points): 2 s on 4 vCPUs (AMD EPYC).", "Together these used 50 vCPU-minutes."]}}